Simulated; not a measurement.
{"formula": "Sc3Co2Pt", "space_group": "P4/mmm", "property": "relaxed structure and formation energy", "method": {"name": "r²SCAN", "program": "dft", "known_error": "On magnetic metals in our tests, it missed measured formation enthalpies by 0.08 eV per atom and volumes by 2% on average. Its competing phases and elements may have used any of our builds. Put on one zero, their energies agreed within 0.13 meV per atom in nine of ten, but about one magnetic run in fifty ended in another state."}, "notes": ["A learned potential took the relaxation's first steps, and DFT finished it. No distortion of lower symmetry was looked for, except any that an order of spins or orbitals brings, so the crystal may be unstable against one.", "The values with spin–orbit coupling rest on a further run, with no atom moved and the spins started along c. All the others leave it out.", "The hull is built from a list of measured and predicted phases of these elements, in the same method. Most of those were relaxed by a learned potential and then loosely by DFT, which in a few left the potential's cell as it was.", "In our tests the cohesive energies of 22 transition metals missed by 0.4 eV per atom on average, and a compound carries its elements' errors in proportion.", "The states at the Fermi level are averaged over about 0.1 eV.", "A label such as Sc1 counts that element's sites, in the structure's order.", "The formation energy is relative to hcp Sc (ferromagnetic in r²SCAN, unlike the real metal; the moments lower that metal by about 40 meV per Sc atom), ferromagnetic fcc Co (lower in r²SCAN than its usual form) and fcc Pt.", "Our list of phases has no other structure of this formula, so none was compared.", "r²SCAN puts the magnetic metals Cr, Fe and Co too low in energy beside many of their compounds, so one that has been made can seem unstable, most of all where that element is among its competing phases. In our tests, the formation energies of CoSb, Co₂P, Zr₂Co, HfCo₂, FeGe, FeSi and Cr₃Si lay about 0.1 to 0.2 eV per atom above measured ones, but those of Pt's alloys with Cr or Fe (CrPt₃, FePt, FePt₃ and Fe₃Pt) lay about as far below.", "r²SCAN can give a metal moments that are too large, or that the real one lacks, and can choose the wrong order."], "values": {"formation_energy_eV_per_atom": -0.667, "energy_above_hull_meV_per_atom": 13, "cohesive_energy_eV_per_atom": 5.2, "band_gap_eV": 0.0, "states_at_fermi_level_per_eV_per_atom": 0.34, "unenhanced_sommerfeld_coefficient_mJ_per_K2_per_mol_of_atoms": 0.8, "density_g_per_cm3": 7.6, "volume_Å3_per_atom": 16.3, "magnetic_order": "ferromagnetic", "kind_of_order_is_decided_in_this_method": true, "net_moment_μB_per_formula_unit": 0.89, "formation_energy_with_spin_orbit_eV_per_atom": -0.658, "band_gap_with_spin_orbit_eV": 0.0, "states_at_fermi_level_with_spin_orbit_per_eV_per_atom": 0.35, "dimensions_of_bonding": 3, "is_polar": false, "nearest_neighbours_Å": {"Sc–Co": 2.71, "Sc–Pt": 2.82}, "neighbours": {"Sc1": "8 Co at 2.77 Å and 6 Sc (2 at 3.09 and 4 at 3.20 Å)", "Sc2": "4 Co at 2.71 Å, 4 Pt at 2.82 Å and 6 Sc (1 at 3.09, 4 at 3.20 and 1 at 3.37 Å)", "Co": "8 Sc (4 at 2.71 and 4 at 2.77 Å), 1 Pt at 3.18 Å and 5 Co (1 at 3.18 and 4 at 3.20 Å)", "Pt": "8 Sc at 2.82 Å, 2 Co at 3.18 Å and 4 Pt at 3.20 Å"}, "lowest_mixture_of_other_formulas": [{"formula": "Sc4Co3Pt", "space_group": "R-3m", "share_of_atoms": 0.667, "formation_energy_eV_per_atom": -0.591, "structure_is_by_analogy": true}, {"formula": "Sc2CoPt", "space_group": "Fm-3m", "share_of_atoms": 0.333, "formation_energy_eV_per_atom": -0.857, "structure_is_from": "the Materials Project"}], "energy_above_that_mixture_meV_per_atom": 13}, "structure": {"cell": {"a": 3.201, "c": 9.543}, "sites": [["Sc", "1a", 0, 0, 0], ["Sc", "2g", 0, 0, 0.3236], ["Co", "2h", 0.5, 0.5, 0.1668], ["Pt", "1d", 0.5, 0.5, 0.5]], "relaxed_in": "r²SCAN", "before_relaxation": {"source": "a calculated one from the Alexandria database", "space_group": "P4/mmm", "cell": {"a": 3.195, "c": 9.539}, "sites": [["Sc", "1a", 0, 0, 0], ["Sc", "2g", 0, 0, 0.323], ["Co", "2h", 0.5, 0.5, 0.1645], ["Pt", "1d", 0.5, 0.5, 0.5]]}}, "notes_on_the_results": {"notes": ["The relaxed crystal is itself among the listed phases, one from Alexandria."]}, "run_times": {"relaxation_and_ground_state": ["The learned potential PET-OMat, first guess at the structure, which DFT may not use (6 atoms): 11 s on 4 vCPUs (Intel Xeon).", "r²SCAN single point, 2 runs (6 atoms, spin-polarised): 11 s (100 k-points) and 27 s (432 k-points, light settings) on 4 vCPUs (AMD EPYC).", "r²SCAN relaxation, 4 runs (spin-polarised): from 11 s (6 atoms, 384 k-points, 6 steps) to 24 s (12 atoms, 484 k-points, 5 steps) on 16 vCPUs (AMD EPYC), summing to 61 s.", "r²SCAN single point, 15 runs: from 8 s (6 atoms, 432 k-points, light settings) to 35 s (12 atoms, 242 k-points, spin-polarised, light settings) on 4 vCPUs (AMD EPYC), summing to 4.8 min.", "r²SCAN single point, 6 runs (spin-polarised): from 10 s (12 atoms, 216 k-points, light settings) to 26 s (24 atoms, 128 k-points, light settings) on 16 vCPUs (AMD EPYC), summing to 89 s.", "r²SCAN single point with band energies (6 atoms, 968 k-points, bands at 211 k-points, spin-polarised): 11 s on 16 vCPUs (AMD EPYC).", "r²SCAN single point with density of states (6 atoms, 243 k-points, 1,944-point k-mesh for the density of states, spin-polarised): 14 s on 4 vCPUs (AMD EPYC).", "r²SCAN+SOC single point with density of states (6 atoms, 243 k-points, 1,944-point k-mesh for the density of states): 19 s on 16 vCPUs (AMD EPYC).", "Together these used 71 vCPU-minutes."]}}